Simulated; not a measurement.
{"formula": "Lu6WO12", "space_group": "R-3", "property": "phonon spectrum", "method": {"name": "harmonic phonons by finite displacements in r²SCAN", "program": "The DFT code for the forces and phonopy 4.13 for the interpolation, with our own scripts for the force constants and sums", "known_error": "In our tests of r²SCAN on insulators without moments, the highest optical frequency at Γ, without any longitudinal shift, was typically 1.3% from the measured one (91 crystals) and the entropy at 298 K 1.2% (62), with nine in ten within about 6 and 4%, but one soft polar mode was 30% too low."}, "notes": ["The force constants are from frozen waves at 4 distinct wavevectors, on a superlattice that is at least 12 Å across.", "The LO–TO splitting is from Born charges and ε∞ found by perturbation theory with r²SCAN.", "The sums over the modes are given whether or not the crystal survives to each temperature, and leave out anharmonicity and thermal expansion.", "An instability between the calculated wavevectors could be missed, as could a weak one to a uniform strain.", "The Debye temperature is that of a Debye spectrum with the same mean frequency, and can lie far from the usual one, which rests on the sound waves.", "The dispersion's lines are in the reciprocal axes of the conventional cell, and run from Γ up to the wave that doubles the primitive cell. A point with * is interpolated, which is least sure for the lowest branches, and can make a real mode imaginary. At ζ = 0 the longitudinal modes have their shift for that direction.", "Wavevectors q are in the reciprocal axes of the conventional cell. After ≡ comes the shortest equivalent one.", "The values leave out spin–orbit coupling.", "The remaining notes are on the crystal's structure and ground state.", "In a wide-gap oxide of Ti, V, Nb, Ta, Mo or W, the gap in r²SCAN is typically 0 to 15% below the measured edge of absorption, by our tests.", "With spin–orbit coupling a gap in r²SCAN is usually too narrow, so it needn't be nearer the real one than the gap without."], "values": {"has_imaginary_modes": false, "highest_frequency_cm-1": 808, "optical_frequencies_at_gamma_cm-1": [82, 82, 91, 97, 97, 109, 122, 122, 123, 135, 135, 152, 158, 162, 162, 184, 191, 191, 248, 248, 248, 248, 252, 254, 316, 317, 317, 352, 352, 372, 374, 374, 395, 403, 403, 406, 429, 438, 438, 449, 449, 489, 522, 558, 561, 561, 598, 598, 598, 600, 600, 673, 673, 806], "frequencies_at_zone_boundary_cm-1": {"q = (0, 1/2, 1) ≡ (1/2, 1/2, 0)": [48, 69, 75, 86, 87, 90, 98, 99, 105, 114, 117, 124, 129, 141, 150, 150, 160, 177, 184, 194, 202, 202, 217, 249, 250, 277, 287, 326, 335, 344, 346, 353, 355, 369, 372, 394, 407, 409, 428, 437, 447, 469, 472, 476, 493, 531, 554, 562, 568, 582, 597, 628, 639, 650, 658, 704, 804], "q = (0, 0, 3/2) ≡ (0, 1, 1/2)": [60, 60, 67, 92, 98, 102, 102, 102, 102, 110, 110, 124, 124, 127, 152, 152, 173, 180, 183, 183, 200, 200, 225, 225, 254, 254, 296, 320, 320, 339, 339, 357, 359, 382, 382, 405, 406, 429, 429, 437, 437, 453, 469, 469, 509, 549, 549, 564, 570, 570, 587, 613, 668, 668, 673, 673, 801], "q = (1/2, 0, 1/2)": [64, 65, 68, 73, 85, 89, 91, 95, 110, 113, 119, 120, 133, 138, 141, 157, 160, 176, 185, 191, 204, 214, 247, 247, 252, 254, 291, 317, 333, 341, 344, 354, 356, 367, 383, 397, 413, 415, 424, 433, 453, 455, 465, 481, 515, 516, 553, 565, 566, 573, 608, 611, 635, 649, 673, 694, 805]}, "dispersion_cm-1": {"(ζ, 0, 0)": {"ζ = 0": [0, 0, 0, 82, 82, 91, 97, 106, 109, 122, 122, 123, 135, 152, 156, 158, 162, 172, 184, 191, 191, 248, 249, 249, 252, 252, 254, 316, 317, 352, 352, 371, 372, 374, 395, 400, 403, 403, 406, 429, 438, 449, 449, 489, 522, 528, 558, 561, 577, 598, 598, 598, 600, 673, 673, 697, 806], "ζ = 3/4*": [60, 65, 73, 82, 86, 91, 95, 100, 109, 116, 120, 121, 132, 137, 150, 157, 162, 167, 185, 191, 201, 209, 222, 229, 268, 286, 295, 317, 324, 339, 346, 348, 362, 370, 375, 392, 415, 419, 427, 434, 444, 459, 467, 480, 487, 542, 547, 567, 572, 582, 595, 612, 639, 655, 671, 695, 805], "ζ = 3/2": [48, 69, 75, 86, 87, 90, 98, 99, 105, 114, 117, 124, 129, 141, 150, 150, 160, 177, 184, 194, 202, 202, 217, 249, 250, 277, 287, 326, 335, 344, 346, 353, 355, 369, 372, 394, 407, 409, 428, 437, 447, 469, 472, 476, 493, 531, 554, 562, 568, 582, 597, 628, 639, 650, 658, 704, 804]}, "(ζ, ζ, 0)": {"ζ = 0": [0, 0, 0, 82, 82, 91, 97, 106, 109, 122, 122, 123, 135, 152, 156, 158, 162, 172, 184, 191, 191, 248, 249, 249, 252, 252, 254, 316, 317, 352, 352, 371, 372, 374, 395, 400, 403, 403, 406, 429, 438, 449, 449, 489, 522, 528, 558, 561, 577, 598, 598, 598, 600, 673, 673, 697, 806], "ζ = 1/3*": [43, 60, 76, 85, 86, 93, 96, 103, 104, 112, 119, 122, 129, 136, 148, 157, 163, 176, 182, 190, 206, 210, 224, 247, 255, 274, 286, 313, 332, 342, 343, 355, 357, 372, 383, 393, 412, 415, 420, 438, 444, 457, 473, 477, 501, 531, 550, 560, 568, 584, 597, 626, 627, 657, 664, 701, 807], "ζ = 1/2": [48, 69, 75, 86, 87, 90, 98, 99, 105, 114, 117, 124, 129, 141, 150, 150, 160, 177, 184, 194, 202, 202, 217, 249, 250, 277, 287, 326, 335, 344, 346, 353, 355, 369, 372, 394, 407, 409, 428, 437, 447, 469, 472, 476, 493, 531, 554, 562, 568, 582, 597, 628, 639, 650, 658, 704, 804]}, "(0, 0, ζ)": {"ζ = 0": [0, 0, 0, 82, 82, 92, 97, 97, 109, 122, 122, 123, 135, 135, 154, 158, 162, 162, 184, 191, 191, 248, 248, 249, 249, 254, 271, 317, 317, 352, 352, 372, 374, 374, 388, 403, 403, 406, 429, 438, 438, 449, 449, 488, 489, 558, 561, 561, 564, 598, 598, 600, 600, 671, 673, 673, 806], "ζ = 3/4*": [66, 66, 71, 82, 82, 87, 92, 92, 116, 116, 126, 133, 133, 133, 141, 154, 161, 161, 193, 193, 197, 218, 224, 224, 276, 276, 307, 329, 329, 336, 349, 349, 360, 360, 374, 400, 412, 412, 435, 435, 440, 455, 473, 473, 478, 551, 551, 573, 576, 576, 584, 627, 637, 637, 683, 683, 803], "ζ = 3/2": [60, 60, 67, 92, 98, 102, 102, 102, 102, 110, 110, 124, 124, 127, 152, 152, 173, 180, 183, 183, 200, 200, 225, 225, 254, 254, 296, 320, 320, 339, 339, 357, 359, 382, 382, 405, 406, 429, 429, 437, 437, 453, 469, 469, 509, 549, 549, 564, 570, 570, 587, 613, 668, 668, 673, 673, 801]}}, "density_of_states": {"bin_width_cm-1": 50, "percent_of_modes": [1, 12, 13, 10, 6, 5, 7, 9, 9, 6, 4, 8, 4, 5, 0, 0, 2]}, "mean_frequency_cm-1": 329, "mean_frequency_by_element_cm-1": {"Lu": 136, "W": 187, "O": 438}, "debye_temperature_of_the_mean_frequency_K": 632, "widest_gap_cm-1": 97, "branch_groups": [{"branches": 56, "range_cm-1": [0, 704], "kinetic_energy_percent": {"O": 63, "Lu": 32}}, {"branches": 1, "range_cm-1": [801, 808], "kinetic_energy_percent": {"O": 100}}], "zero_point_energy_meV_per_atom": 61.3, "vibrational_free_energy_meV_per_atom": {"50 K": 61, "100 K": 59, "200 K": 48, "298 K": 29, "600 K": -66, "1000 K": -248}, "vibrational_entropy_J_per_K_mol_atoms": {"50 K": 2.0, "100 K": 6.4, "200 K": 15.0, "298 K": 22.1, "600 K": 37.3, "1000 K": 49.5}, "isochoric_heat_capacity_J_per_K_mol_atoms": {"50 K": 4.0, "100 K": 9.0, "200 K": 16.0, "298 K": 19.6, "600 K": 23.3, "1000 K": 24.3}, "isochoric_specific_heat_at_298_K_J_per_g_K": 0.262, "mean_on_site_force_constant_N_per_m": {"Lu": 251, "W": 550, "O": 205}, "rms_displacement_along_one_axis_at_298_K_Å": {"Lu": 0.067, "W": 0.055, "O": 0.079}, "rms_displacement_along_one_axis_at_0_K_Å": {"Lu": 0.03, "W": 0.026, "O": 0.054}, "rms_displacement_by_axis_at_298_K_Å": {"Lu": {"c": 0.064, "perpendicular to c": 0.068}, "W": {"c": 0.056, "perpendicular to c": 0.055}, "O": {"c": 0.076, "perpendicular to c": 0.081}}}, "structure": {"cell": {"a": 9.601, "c": 9.118}, "sites": [["Lu", "18f", 0.0395, 0.2535, 0.6422], ["W", "3a", 0, 0, 0], ["O", "18f", 0.0301, 0.2209, 0.3981], ["O", "18f", 0.0338, 0.1836, 0.8852]], "relaxed_in": "r²SCAN", "starting_structure": "a calculated one from the Alexandria database"}, "ground_state": {"method": "r²SCAN", "program": "dft", "energy_above_hull_meV_per_atom": 0, "magnetic_order": "none"}, "notes_on_the_results": {"notes": ["The optical frequencies at Γ are without the shift of the longitudinal modes, which takes none above the highest.", "The zone's boundary is listed only where a wave doubles the cell. The softest mode there has 87% of its kinetic energy on Lu and 13% on O, and moves the atoms mostly perpendicular to c."]}, "run_times": {"this_property": ["r²SCAN single point, 92 runs: from 11 s (19 atoms, 72 k-points) to 44 s (38 atoms, 36 k-points) on 16 vCPUs, summing to 42 min.", "r²SCAN DFPT permittivity and Born charges with their ground state (19 atoms, 54 k-points, further k-points of its own for the field's response): 10 s on 16 vCPUs (AMD EPYC).", "phonopy, phonon spectrum and thermal properties from given force constants (19 atoms): 9 s on 4 vCPUs (Intel Xeon).", "phonopy, phonon density of states from given force constants (19 atoms): 3 s on 4 vCPUs (Intel Xeon).", "phonopy, phonon dispersion from given force constants (19 atoms): 1 s on 4 vCPUs (Intel Xeon).", "Together these used 11 vCPU-hours."]}}